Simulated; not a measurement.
{"material": "amorphous SiO₂/largely crystalline HfO₂ with an oxide layer of 75% Ge and 25% Be", "family": "dipole layers between amorphous silica and largely crystalline hafnia", "design": {"dopant": "Ge", "codopant": "Be", "share": 25}, "added_cations_1e14_per_cm2": {"Be": 1.81, "Ge": 5.44}, "method": "Learned potentials made this structure. NEP89 quenched the two films, and PET-MAD relaxed them, and then, with every mass set to 25 u, melted the middle of the stack at 5000 K, held it at 3200 K for 4.5 ps, cooled it to 1400 K in 9 ps and then to 100 K, and relaxed it. r²SCAN at 500 eV (PAW, Γ point, dipole correction) then relaxed it for up to 12 steps, towards 0.12 eV/Å. Atoms tagged 0 stayed where the potentials put them, and those tagged 2 moved as one body. The undoped stacks' and crystalline oxides' values were calculated beforehand in the DFT code, with the same PAW files. A threshold shift is the vacuum step of a blank, which is the same stack with a layer of HfO₂, less this stack's.", "check_against_measurements": "This method missed its check: for six elements, differences between mean shifts were 0.32 V off, where 0.25 was allowed and predicting no change gives 0.44. That supports a large change's direction, and not its size. The other quantities are unchecked. No measured shift was compared for Be. No measured shift was compared for Ge.", "limits": "There is no silicon channel, gate metal or fixed charge, and the layer was put at the interface by hand. The potentials have no explicit long-range electrostatics. PET-MAD's energies favour large dipoles more than r²SCAN's do, so it probably exaggerates differences between layers. The slab's free faces can set its gap. The melt's height is fixed by an assumed volume for each oxide, which the added thickness mostly repeats.", "note": "This is one small glass. Its step scatters from glass to glass by 0.6 to 1.2 V, depending on the layer, so only the mean of many is a prediction. A state's shares are as the DFT code divides it among the atoms, and another division would give other shares.", "zero_of_the_shifts": "The blank only adds HfO₂ to HfO₂, which should shift nothing, yet its vacuum step lies 0.26 ± 0.05 V from that of the stack with no layer, for an unknown cause. So the zero of these shifts is unsure by about that much, and those from the blank were mostly more negative than the measured ones. This layer's mean shift is negative from the blank and positive from the stack with no layer, so the calculation doesn't show which way it moves a threshold.", "threshold_shift_of_all_cells_V": {"mean": -0.013, "standard_error": 0.083, "cells": 125, "mean_from_the_stack_with_no_layer": 0.26}, "r2SCAN": {"vacuum_step_hafnia_less_silica_eV": -3.082, "slab_gap_eV": 2.911, "highest_filled_state_shares": {"Si": 0.03, "O": 0.95, "Hf": 0.0, "Ge": 0.0, "Be": 0.02}, "lowest_empty_state_shares": {"Si": 0.0, "O": 0.49, "Hf": 0.25, "Ge": 0.26, "Be": 0.0}, "threshold_shift_V": 1.709, "largest_force_left_eV_per_angstrom": 0.451, "dopants": {"Be": {"effective_coordination_number": 3.14, "oxygen_bond_angstrom": 1.56, "share_of_its_oxygens_on_Si": 0.8, "share_of_its_oxygens_on_Hf": 0.0}, "Ge": {"effective_coordination_number": 3.95, "oxygen_bond_angstrom": 1.756, "share_of_its_oxygens_on_Si": 0.25, "share_of_its_oxygens_on_Hf": 0.55}}, "Si_O_Si_bridges": 41, "oxygens_on_one_Si": 14, "O_O_bonds": 0}, "structure_from_the_learned_potentials": {"cell_angstrom": [10.5, 10.5, 29.0], "elements": "Si Si Si O Si O Si O O O O Si Si Si Si O O Si O Si Si O O Si O Si O O Si O O Si O Si O Si Si O Si Si Si O O O O O O O O Si O O O O Si O O O O O O O O O O O O O O O O O O Hf Hf O O O O O O O O O Hf O O O O O O O O Hf O O O Hf O Hf O O Hf O Hf Hf Hf O O O Hf O O Hf Hf O O Hf O O Hf Hf O O O Hf Hf O O Hf Hf O Hf O O O O Hf Hf O O Hf O O O O O Ge Ge Ge O O Ge O O Be O O Ge O O O O O Be Ge", "tags": "1011110001110111010111011010011010000100011100000101010010010000010101112111121121112221222121112212112211222222221122221121211112112121121212211111111111111111111111", "positions_angstrom": [[3.314, 5.547, 11.364], [4.583, 10.281, 6.305], [8.015, 6.935, 12.067], [0.168, 0.794, 11.656], [9.542, 10.283, 10.969], [3.753, 3.983, 11.147], [7.96, 3.932, 8.691], [3.571, 0.845, 5.547], [2.392, 4.998, 7.809], [2.038, 5.622, 12.367], [5.725, 7.049, 9.769], [7.294, 9.934, 15.996], [2.43, 1.911, 6.064], [3.646, 0.076, 11.37], [4.822, 2.808, 10.77], [2.962, 0.564, 9.96], [4.439, 0.126, 7.908], [1.15, 4.585, 13.25], [9.932, 1.533, 7.563], [9.82, 5.706, 15.436], [7.701, 3.898, 11.637], [4.419, 6.553, 11.991], [4.771, 2.489, 9.086], [5.268, 7.702, 11.2], [6.655, 7.816, 12.001], [3.667, 1.329, 8.71], [3.09, 6.221, 9.914], [2.744, 3.464, 5.636], [8.448, 7.494, 6.862], [8.421, 9.934, 12.012], [7.573, 4.988, 19.289], [3.612, 7.319, 6.592], [8.785, 7.606, 13.308], [7.721, 10.218, 6.123], [0.664, 5.128, 5.943], [2.115, 6.365, 8.641], [6.062, 6.389, 8.33], [8.432, 2.776, 12.574], [2.249, 4.91, 6.184], [8.604, 1.15, 8.417], [9.87, 1.815, 5.96], [2.098, 3.908, 14.389], [10.331, 9.068, 10.226], [7.39, 6.918, 17.869], [9.361, 3.34, 5.622], [0.924, 1.578, 5.495], [7.606, 2.42, 8.232], [9.434, 7.773, 8.14], [8.337, 8.736, 5.821], [9.953, 7.59, 9.645], [4.711, 6.505, 7.47], [4.608, 1.402, 11.606], [7.852, 10.403, 7.736], [6.238, 3.373, 11.24], [9.651, 4.77, 6.366], [9.295, 4.494, 7.938], [0.702, 6.591, 9.415], [6.132, 10.405, 5.778], [3.072, 6.178, 5.536], [0.634, 3.525, 12.126], [4.128, 8.732, 6.006], [7.008, 7.414, 7.556], [8.808, 6.131, 6.031], [6.715, 4.896, 8.32], [2.352, 7.602, 7.602], [4.48, 9.158, 11.177], [8.712, 0.802, 5.38], [8.284, 5.291, 15.889], [2.51, 1.845, 7.691], [8.895, 0.838, 9.926], [8.852, 6.967, 10.657], [8.463, 3.991, 10.218], [8.818, 1.632, 23.547], [3.424, 6.832, 19.562], [8.665, 10.256, 19.442], [6.136, 8.826, 16.212], [2.794, 9.598, 17.498], [8.788, 3.382, 21.592], [7.663, 5.358, 12.322], [2.201, 6.774, 17.656], [1.134, 8.618, 23.62], [4.72, 5.231, 19.98], [7.494, 8.617, 19.774], [0.341, 4.904, 16.377], [4.942, 5.12, 22.076], [8.822, 8.624, 23.556], [8.785, 10.371, 21.6], [4.717, 8.558, 19.931], [6.062, 3.373, 21.78], [3.572, 1.624, 23.558], [8.791, 6.882, 21.591], [3.231, 7.98, 15.288], [0.818, 6.876, 21.791], [3.416, 3.621, 15.777], [1.696, 10.433, 15.245], [9.959, 1.473, 20.017], [3.574, 8.615, 23.547], [7.532, 6.873, 23.173], [10.26, 6.858, 18.233], [10.198, 5.128, 22.078], [5.234, 3.716, 17.931], [4.438, 10.315, 14.699], [7.527, 3.378, 23.172], [3.539, 6.853, 21.598], [8.66, 6.818, 19.469], [3.608, 10.324, 19.381], [10.198, 8.623, 22.089], [3.533, 10.377, 21.602], [3.534, 3.364, 21.593], [3.572, 5.111, 23.553], [10.199, 1.625, 22.085], [1.131, 1.626, 23.615], [1.129, 5.126, 23.61], [7.53, 10.375, 23.181], [6.154, 8.524, 18.209], [2.184, 8.6, 19.679], [0.81, 3.375, 21.794], [2.283, 10.371, 23.19], [6.383, 8.621, 23.604], [0.812, 10.373, 21.806], [8.686, 3.279, 19.421], [6.913, 4.998, 17.32], [6.377, 5.124, 23.602], [7.901, 9.927, 17.561], [8.819, 5.132, 23.543], [0.842, 5.018, 18.24], [6.039, 1.829, 18.079], [8.209, 9.852, 14.745], [7.678, 3.13, 17.614], [2.282, 6.867, 23.183], [0.885, 8.546, 18.217], [4.694, 7.06, 17.86], [4.942, 1.625, 22.082], [10.02, 8.69, 19.87], [6.38, 1.63, 23.605], [2.272, 1.499, 19.221], [7.479, 1.5, 19.516], [4.95, 8.619, 22.08], [3.652, 3.609, 19.374], [6.057, 10.374, 21.796], [6.594, 1.006, 16.07], [2.282, 3.371, 23.181], [6.064, 6.87, 21.782], [2.234, 5.166, 19.768], [4.32, 5.405, 15.818], [0.033, 10.476, 18.047], [0.044, 9.193, 13.466], [3.594, 6.814, 16.487], [1.092, 0.068, 13.567], [0.65, 1.506, 18.675], [2.561, 10.424, 12.566], [4.683, 1.78, 19.813], [10.08, 2.224, 12.57], [4.874, 2.882, 14.489], [0.191, 1.536, 14.05], [8.704, 9.325, 13.371], [9.967, 5.005, 19.905], [10.312, 5.24, 13.912], [3.15, 9.688, 15.735], [4.079, 1.75, 16.661], [10.453, 3.051, 18.22], [2.545, 3.852, 17.642], [5.283, 10.403, 18.291], [10.204, 7.287, 15.508], [10.075, 7.898, 14.143], [5.059, 1.344, 15.215]]}, "structure_after_r2SCAN": {"cell_angstrom": [10.5, 10.5, 29.0], "elements": "Si Si Si O Si O Si O O O O Si Si Si Si O O Si O Si Si O O Si O Si O O Si O O Si O Si O Si Si O Si Si Si O O O O O O O O Si O O O O Si O O O O O O O O O O O O O O O O O O Hf Hf O O O O O O O O O Hf O O O O O O O O Hf O O O Hf O Hf O O Hf O Hf Hf Hf O O O Hf O O Hf Hf O O Hf O O Hf Hf O O O Hf Hf O O Hf Hf O Hf O O O O Hf Hf O O Hf O O O O O Ge Ge Ge O O Ge O O Be O O Ge O O O O O Be Ge", "tags": "1011110001110111010111011010011010000100011100000101010010010000010101112111121121112221222121112212112211222222221122221121211112112121121212211111111111111111111111", "positions_angstrom": [[3.497, 5.6, 11.318], [4.583, 10.281, 6.305], [8.2, 6.829, 12.092], [0.413, 0.78, 11.382], [9.711, 10.29, 10.874], [4.058, 4.074, 11.141], [7.96, 3.932, 8.691], [3.571, 0.845, 5.547], [2.392, 4.998, 7.809], [2.254, 5.566, 12.371], [5.836, 7.012, 9.799], [8.102, 9.908, 15.967], [2.43, 1.911, 6.064], [3.876, 0.061, 11.326], [5.013, 2.81, 10.745], [3.061, 0.528, 9.991], [4.439, 0.126, 7.908], [1.625, 4.364, 13.243], [9.932, 1.533, 7.563], [10.32, 5.426, 15.423], [7.955, 3.785, 11.646], [4.528, 6.65, 11.993], [4.771, 2.489, 9.086], [5.478, 7.718, 11.218], [6.85, 7.726, 12.066], [3.667, 1.329, 8.71], [3.142, 6.253, 9.894], [2.744, 3.464, 5.636], [8.448, 7.494, 6.862], [8.773, 9.906, 12.076], [8.66, 4.82, 19.318], [3.612, 7.319, 6.592], [9.094, 7.476, 13.277], [7.721, 10.218, 6.123], [0.664, 5.128, 5.943], [2.115, 6.365, 8.641], [6.062, 6.389, 8.33], [8.882, 2.737, 12.513], [2.249, 4.91, 6.184], [8.604, 1.15, 8.417], [9.87, 1.815, 5.96], [2.72, 3.863, 14.356], [10.432, 9.041, 10.132], [8.408, 6.722, 17.863], [9.361, 3.34, 5.622], [0.924, 1.578, 5.495], [7.606, 2.42, 8.232], [9.434, 7.773, 8.14], [8.337, 8.736, 5.821], [9.998, 7.567, 9.612], [4.711, 6.505, 7.47], [4.745, 1.427, 11.594], [7.852, 10.403, 7.736], [6.484, 3.215, 11.27], [9.651, 4.77, 6.366], [9.295, 4.494, 7.938], [0.717, 6.536, 9.414], [6.132, 10.405, 5.778], [3.072, 6.178, 5.536], [1.22, 3.229, 12.174], [4.128, 8.732, 6.006], [7.008, 7.414, 7.556], [8.808, 6.131, 6.031], [6.715, 4.896, 8.32], [2.352, 7.602, 7.602], [4.788, 9.207, 11.12], [8.712, 0.802, 5.38], [8.775, 5.03, 15.822], [2.51, 1.845, 7.691], [8.86, 0.779, 9.925], [8.941, 6.924, 10.65], [8.58, 3.98, 10.181], [9.97, 1.437, 23.461], [4.5, 6.592, 19.477], [9.788, 10.105, 19.374], [7.06, 8.7, 16.212], [3.774, 9.455, 17.419], [9.939, 3.188, 21.507], [7.884, 5.244, 12.367], [3.248, 6.606, 17.56], [2.285, 8.423, 23.535], [5.822, 4.995, 19.84], [8.632, 8.473, 19.668], [0.771, 4.73, 16.525], [6.094, 4.926, 21.991], [9.973, 8.43, 23.471], [9.937, 10.177, 21.515], [5.835, 8.341, 19.848], [7.214, 3.179, 21.695], [4.724, 1.43, 23.473], [9.942, 6.688, 21.506], [4.17, 7.844, 15.234], [1.969, 6.682, 21.706], [4.19, 3.487, 15.545], [2.295, 9.986, 15.252], [11.116, 1.298, 19.951], [4.725, 8.421, 23.461], [8.683, 6.679, 23.088], [11.338, 6.768, 18.158], [11.35, 4.934, 21.992], [6.189, 3.311, 17.814], [5.21, 10.152, 14.538], [8.678, 3.183, 23.087], [4.69, 6.659, 21.513], [9.749, 6.642, 19.388], [4.648, 10.12, 19.326], [11.35, 8.429, 22.004], [4.684, 10.182, 21.516], [4.685, 3.17, 21.508], [4.723, 4.917, 23.467], [11.35, 1.431, 22.0], [2.283, 1.432, 23.53], [2.28, 4.931, 23.525], [8.681, 10.181, 23.095], [7.204, 8.336, 18.17], [3.307, 8.391, 19.629], [1.962, 3.181, 21.709], [3.434, 10.177, 23.105], [7.534, 8.427, 23.519], [1.963, 10.178, 21.721], [9.813, 3.134, 19.353], [7.733, 4.788, 17.431], [7.529, 4.93, 23.517], [8.768, 10.033, 17.526], [9.97, 4.938, 23.458], [1.874, 4.892, 18.08], [7.215, 1.554, 18.14], [9.008, 9.816, 14.731], [8.696, 2.969, 17.656], [3.433, 6.673, 23.098], [1.987, 8.407, 18.18], [5.766, 6.824, 17.761], [6.093, 1.431, 21.997], [11.15, 8.552, 19.831], [7.531, 1.436, 23.52], [3.377, 1.344, 19.152], [8.626, 1.34, 19.586], [6.101, 8.425, 21.995], [4.667, 3.373, 19.251], [7.209, 10.18, 21.711], [7.275, 0.915, 16.029], [3.434, 3.177, 23.096], [7.215, 6.675, 21.696], [3.303, 4.969, 19.686], [5.252, 5.192, 15.751], [1.086, 10.307, 17.985], [0.5, 8.913, 13.367], [4.639, 6.665, 16.372], [1.522, -0.227, 13.658], [1.755, 1.335, 18.569], [2.902, 10.301, 12.592], [5.793, 1.579, 19.787], [10.497, 2.045, 12.5], [5.707, 2.754, 14.355], [0.602, 1.248, 13.972], [9.243, 9.197, 13.31], [11.088, 4.849, 19.804], [10.741, 4.797, 13.973], [3.93, 9.567, 15.611], [4.465, 1.533, 16.283], [11.569, 2.868, 18.149], [3.539, 3.756, 17.508], [6.26, 10.225, 18.232], [10.683, 6.992, 15.37], [10.444, 7.641, 14.044], [5.757, 1.209, 15.097]]}, "run_times": ["melt and quench of 2 cells with the learned potential PET-MAD, 64 runs (166 atoms): 2,776 to 7,722 s each on 4 vCPUs (AMD EPYC, Intel Xeon).", "r²SCAN relaxation, 128 runs (166 atoms): 108 to 814 s each on 16 vCPUs (AMD EPYC, Intel Xeon).", "HSE06 single point, 4 runs (166 atoms): 473 to 689 s each on 16 vCPUs (AMD EPYC)."]}